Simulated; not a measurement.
{"formula": "CuGaRhO4", "space_group": "P4_122", "property": "band gap", "method": {"name": "HSE06, without phonons or spin–orbit coupling", "program": "dft", "known_error": "In our tests on nine magnetic oxides of copper, HSE06's gap was always wider than the measured one, by 1.4 eV on average."}, "notes": ["Coordinates of k are in the reciprocal axes of the conventional cell.", "The remaining notes are on the crystal's structure and ground state.", "r²SCAN binds monovalent Cu in oxides too weakly against divalent Cu and the metal, by about 0.1 eV for each Cu atom in our test against measurement. So it makes Cu₂O unstable against CuO and Cu, though the real one is stable.", "Without a U, r²SCAN can turn an insulating oxide or halide with moments into a metal.", "r²SCAN can give a metal moments that are too large, or that the real one lacks, and can choose the wrong order."], "caution": "Some of these results are doubtful; see the notes after them.", "structure": {"cell": {"a": 6.092, "c": 7.958}, "sites": [["Cu", "4c", 0.252, 0.252, 0.375], ["Ga", "4a", 0, 0.2457, 0], ["Rh", "4b", 0.5, 0.2481, 0], ["O", "8d", 0.0314, 0.2455, 0.7511], ["O", "8d", 0.2445, 0.4641, 1.0037]], "relaxed_in": "r²SCAN", "starting_structure": "a calculated one from the Open Quantum Materials Database"}, "values": {"band_gap_eV": 1.66, "gap_type": "direct", "valence_top_at": "Γ", "conduction_bottom_at": "Γ", "least_direct_gap_eV": 1.66, "sizes_of_the_largest_moments_within_atomic_spheres_μB": {"Cu": 0.76}}, "ground_state": {"method": "r²SCAN", "program": "dft", "energy_above_hull_meV_per_atom": 31, "band_gap_eV": 0.0, "magnetic_order": "ferromagnetic", "kind_of_order_is_decided_in_this_method": false}, "notes_on_the_results": {"notes": ["Both edges belong to the minority spin.", "The conduction bands are as low at a point near k = (0.25, 0, 0), to within 0.01 eV.", "HSE06 can hold up moments and open a false gap in a compound of a 4d or 5d metal that is really a metal, as many ruthenates and molybdates are.", "The structure was relaxed as a metal's, since r²SCAN leaves it no gap.", "The remaining notes are on the crystal's structure and ground state.", "The magnetic order is undecided, since the lowest states are too close to rank with confidence."]}, "run_times": {"this_property": ["HSE06 single point with band energies, 2 runs (28 atoms, 64 k-points, spin-polarised): 1.9 min (bands at 3 k-points) and 2.0 min (bands at 4 k-points) on 32 vCPUs (AMD EPYC)."]}}